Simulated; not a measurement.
{"formula": "Ac2MnInO6", "space_group": "C2/m", "property": "electric field gradients and quadrupole couplings", "method": {"name": "r²SCAN+U (U = 1.7 eV on Mn)", "program": "dft", "known_error": "In our tests on 74 crystals, none a known magnet or with a U, 83 quadrupole couplings lay typically 10% from the measured ones, but small ones can be far off, and in four salts with nearly degenerate d orbitals Fe's Mössbauer splittings were mostly 1.6 to 3 times too large."}, "notes": ["The gradients are for atoms at rest. Vzz is the tensor's principal value of largest size. A coupling is the size of eQVzz/h, for the isotope's tabulated quadrupole moment Q (Stone, IAEA, INDC(NDS)-0833, 2021). A site's number counts its element's sites in the structure's order.", "Spin–orbit coupling is left out, which can move the gradients at and beside In. In our tests it moved some heavy elements' by next to nothing, and Bi's in Bi₂Se₃ by over half.", "We haven't compared a gradient at Ac with measurement, so the known error doesn't cover it.", "The gradients are those of the magnetic state, whose order, uneven filling of the orbitals or slight distortion can give a site a gradient or an asymmetry that the structure's symmetry forbids. Where it makes a site's atoms differ, the largest is given. An NQR line leaves out the hyperfine field of that order, which would split it.", "The remaining notes are on the crystal's structure and ground state.", "In our tests on oxides, the gap in r²SCAN with a U missed measured ones by 0.5 eV on average, and was about as often too wide as too narrow.", "r²SCAN+U can choose the wrong magnetic order, or give one to a crystal that really has none."], "caution": "Some of these results are doubtful; see the notes after them.", "structure": {"cell": {"a": 10.086, "b": 5.643, "c": 5.76, "beta": 122.67}, "sites": [["Mn", "2a", 0, 0, 0], ["In", "2d", 0, 0.5, 0.5], ["Ac", "4i", 0.2546, 0, 0.765], ["O", "4i", 0.256, 0, 0.3387], ["O", "8j", 0.0476, 0.2398, 0.8142]], "relaxed_in": "r²SCAN+U (U = 1.7 eV on Mn)", "starting_structure": "a calculated one from the Alexandria database"}, "values": {"sites": {"Mn": {"Vzz_1e21_V_per_m2": -2.16, "asymmetry": 0.49, "isotope": "55Mn", "quadrupole_coupling_size_MHz": 17.2, "highest_NQR_line_MHz": 4.95}, "In": {"Vzz_1e21_V_per_m2": -8.75, "asymmetry": 0.41, "Vzz_axis": "towards a neighbouring O", "isotope": "115In", "quadrupole_coupling_size_MHz": 163, "highest_NQR_line_MHz": 26.8}, "Ac": {"Vzz_1e21_V_per_m2": 21.3, "asymmetry": 0.9}, "O1": {"Vzz_1e21_V_per_m2": 4.91, "asymmetry": 0.47, "isotope": "17O", "quadrupole_coupling_size_MHz": 3.04, "highest_NQR_line_MHz": 0.877}, "O2": {"Vzz_1e21_V_per_m2": 5.73, "asymmetry": 0.26, "isotope": "17O", "quadrupole_coupling_size_MHz": 3.55, "highest_NQR_line_MHz": 1.05}}}, "ground_state": {"method": "r²SCAN+U", "program": "dft", "energy_above_hull_meV_per_atom": 37, "magnetic_order": "ferromagnetic"}, "notes_on_the_results": {"notes": ["By Löwdin's projections, In's p orbital along the axis of Vzz holds 0.43 electrons, and the two across it 0.42 each on average. These counts move charge from anions to cations, so they compare only between sites with like neighbours, and to about 0.03 electron. In our tests an imbalance of under 0.2 electron followed the gradient poorly.", "Where the asymmetry is near 1, Vzz's sign and axis say little.", "The remaining notes are on the crystal's structure and ground state.", "The gap depends on the magnetic order: on the k-points of the final runs in r²SCAN+U, an order with opposed spins at +1.4 meV per Mn has a gap about 0.4 eV wider than the given order's.", "The electrons with a U may settle in several states, and this is the lowest that a search found in this cell."]}, "run_times": {"this_property": ["r²SCAN+U single point with electric field gradients (10 atoms, 384 k-points, spin-polarised): 41 s on 16 vCPUs (Intel Xeon).", "r²SCAN+U single point (10 atoms, 384 k-points, spin-polarised): 59 s on 16 vCPUs (Intel Xeon).", "Together these used 27 vCPU-minutes."]}}